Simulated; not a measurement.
{"formula": "Mg2Ni5Si4", "space_group": "Fmmm", "property": "optical response and colour of a metal", "method": {"name": "r²SCAN", "program": "dft", "known_error": "In our tests on 21 metals, its reflectance near 633 nm missed the measured one by 4 percentage points in the median, but by 19 to 28 in copper, TiN and AuAl₂, and in an earlier test by 38 in VN."}, "notes": ["The spectrum is that of independent particles, without local fields or spin–orbit coupling. The free electrons' damping isn't calculated, but taken as 0.1 eV. The transitions between bands are smeared by 0.1 eV, and their lifetimes, which would smooth peaks and dips, are left out.", "A reflectance is a flat surface's at normal incidence, and the colour is that of its mirror reflection in daylight. They and ε are means over polarisations. The film is free-standing and has that mean ε, and the sunlight is AM1.5G. The sphere is far smaller than the wavelength, and a value for a range is a mean over photon energy.", "The lowest plasmon is taken as the first energy at which ε₁ rises through zero with an ε₂ under 2, or under 5 if that zero is sharp. The strongest peak of energy loss can lie far higher. Over 8 eV ε₁ often grazes zero, so the plasmon can be many eV wide, and another zero could have counted. Its energy hasn't been tested against measurement."], "structure": {"cell": {"a": 4.971, "b": 8.461, "c": 14.211}, "sites": [["Mg", "8i", 0, 0, 0.387], ["Ni", "4a", 0, 0, 0], ["Ni", "8e", 0.25, 0.25, 0], ["Ni", "8f", 0.25, 0.25, 0.25], ["Si", "16m", 0, 0.1633, 0.1284]], "relaxed_in": "r²SCAN", "starting_structure": "a calculated one from the Alexandria database"}, "values": {"unscreened_plasma_energy_of_free_electrons_eV": 4.26, "least_unscreened_plasma_energy_over_polarisations_eV": 2.8, "polarisation_of_plasmon_and_onset": "along c", "lowest_plasmon_eV": 18.28, "interband_onset_eV": null, "reflectance_percent": {"450 nm": 46, "550 nm": 52, "633 nm": 54, "650 nm": 55}, "permittivity_at_633_nm": {"ε1": -2.4, "ε2": 15}, "interband_ε2": {"0.5 eV": 66, "0.75 eV": 55, "1 eV": 34, "1.25 eV": 20, "1.5 eV": 19, "2 eV": 15, "3 eV": 10, "5 eV": 9.4}, "plasmonic_quality_−ε1/ε2_at_633_nm": 0.16, "colour_CIELAB": {"L*": 77, "a*": 0, "b*": 5, "C*": 6}, "sunlight_absorbed_by_an_opaque_piece_percent": 42, "daylight_through_a_10_nm_film_percent": 30, "width_of_hyperbolic_range_eV": 0.0, "absorption_of_a_small_sphere_in_water_um2_per_um3": {"400 to 700 nm": 18, "700 to 1350 nm": 6.0}, "mean_interband_ε2_from_800_to_2500_nm": 37}, "ground_state": {"method": "r²SCAN", "program": "dft", "energy_above_hull_meV_per_atom": 91, "magnetic_order": "none"}, "notes_on_the_results": {"notes": ["The free electrons' plasma energy is 4.26 eV (3.6 along a, 2.8 along b and 5.8 along c). The plasmon is given for light polarised along c, where the crystal conducts best. With the transitions between bands, the lowest plasmon lies at 18.28 eV, where that polarisation's ε₁ rises through zero and ε₂, with the free electrons' part, is 0.45.", "For light polarised along c, the ε₂ of the transitions between bands is already over 1 at 0.3 eV, the lowest energy that is looked at, so no onset is given. A clear window, in which it stays under 1 just above the plasmon, is looked for only where the plasmon lies under 5 eV.", "At 633 nm, by axis, ε is 6.6 + 14i along a, −2.7 + 15i along b and −11 + 16i along c. Depending on the polarisation, it reflects 42% along a, 53% along b and 67% along c, a contrast of 25 points.", "The absorption of a small sphere of it in water has no strong, clear peak between 0.5 and 5 eV, but rises to 50 μm² per μm³ by 5 eV. The sphere's plasmon needs ε₁ near −3.5 and a small ε₂.", "From 1.31 eV to 5.48 eV, ε₁ is negative for one polarisation and positive for another, and that is the widest of several such stretches. But to count as hyperbolic it has to be larger in size than ε₂ in both, and no such range is 0.05 eV wide. Within that stretch it comes nearest at 1.97 eV, where ε is 6.7 + 14i along a, −2.7 + 15i along b and −11 + 16i along c."]}, "run_times": {"this_property": ["r²SCAN single point with independent-particle optics (11 atoms, 405 k-points, 137 bands, k·p interpolation between the k-points): 5.5 min on 4 vCPUs (Intel Xeon)."]}}